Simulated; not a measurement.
{"formula": "RbLiZnTe2", "space_group": "I-4m2", "property": "refractive index and optical absorption", "method": {"name": "r²SCAN+rVV10 by independent particles, moved to HSE06's gap, without excitons, local fields, phonons or spin–orbit coupling", "program": "dft", "known_error": "In our tests on 54 crystals with direct gaps over 1.2 eV, it missed the refractive index measured below the gap by 3% on average, while Abbe numbers were about a quarter too high, and absorption near the edge was often only half the measured."}, "notes": ["The onsets share the error of HSE06's gap. In our tests on 150 semiconductors to which it gave 1 to 4 eV, HSE06 missed the measured gap by 0.3 eV on average, and was up to about 1 eV too narrow in ionic ones.", "The remaining notes are on the crystal's structure and ground state.", "The gap in r²SCAN+rVV10 is typically 20 to 30% too narrow, by our tests.", "With spin–orbit coupling a gap in r²SCAN+rVV10 is usually too narrow, so it needn't be nearer the real one than the gap without."], "caution": "Some of these results are doubtful; see the notes after them.", "values": {"refractive_index_at_long_wavelengths": 2.39, "electronic_permittivity": 5.71, "refractive_index_at_589_nm": 2.59, "refractive_index_at_589_nm_by_polarisation": {"across c": 2.6, "along c": 2.56}, "birefringence_at_long_wavelengths": 0.028, "birefringence_at_589_nm": 0.041, "abbe_number": null, "onset_of_direct_absorption_at_1_per_μm_eV": 2.56, "onset_above_band_gap_eV": 0.05, "onset_of_direct_absorption_at_10_per_μm_eV": 3.18, "direct_absorption_at_589_nm_per_μm": 0, "efficiency_of_an_ideal_solar_cell_0.5_μm_thick_by_direct_absorption_percent": 11.1}, "structure": {"cell": {"a": 4.4, "c": 15.03}, "sites": [["Rb", "2a", 0, 0, 0], ["Li", "2c", 0, 0.5, 0.25], ["Zn", "2d", 0, 0.5, 0.75], ["Te", "4e", 0, 0, 0.3559]], "relaxed_in": "r²SCAN+rVV10", "starting_structure": "a calculated one, made by putting other elements into a structure from the Materials Project or the Crystallography Open Database and relaxing it with the learned potential PET-OMat"}, "ground_state": {"method": "r²SCAN+rVV10", "program": "dft", "energy_above_hull_meV_per_atom": 0, "magnetic_order": "none"}, "notes_on_the_results": {"notes": ["Every transition is moved up by 0.42 eV, which makes the least direct gap 2.51 eV, as in HSE06. That is also its band gap, to within 0.02 eV.", "The transition across r²SCAN+rVV10's least direct gap, at Γ, is allowed: its Kane energy 2|p|²/m is 3.95 eV, as a mean over polarisations (5.9 across c and 0.00 along c). That is summed over the 2 transitions within about 0.03 eV of the lowest. Another strong transition lies only 0.04 eV higher, and isn't counted.", "The polarisations' onsets lie close together: their spread, from where one reaches 1 per μm to where all do, is 0.02 eV.", "Up to 10 eV, the mean ε₂, smoothed by 0.1 eV, has peaks of 2.9 at 3.3 eV, 11 at 5.3 eV, 12 at 5.8 eV and 11 at 6.5 eV.", "The mean index rises by 0.2493 from 656 to 486 nm, for an Abbe number of 6.4, which doesn't count, since the crystal absorbs at or near those wavelengths.", "Sunlight (AM1.5G) offers 6.2 mA/cm² above the band gap of 2.50 eV, of which a film 500 nm thick on a mirror, with no reflection at its front, absorbs 5.5. With only the radiative loss of a perfect absorber with that gap, a film's efficiency would be 11.1%.", "Spin–orbit coupling, which is left out, narrows the least direct gap by 0.28 eV, and may move the onsets by as much."]}, "run_times": {"this_property": ["HSE06 single point with band energies (5 atoms, 75 k-points, bands at 4 k-points): 25 s on 16 vCPUs (AMD EPYC).", "r²SCAN+rVV10 single point with independent-particle optics (5 atoms, 147 k-points, 55 bands, k·p interpolation between the k-points): 31 s on 4 vCPUs (AMD EPYC).", "r²SCAN+rVV10 single point with independent-particle optics (5 atoms, 147 k-points, 1 k-point for the optics, 11 empty bands): 18 s on 4 vCPUs (AMD EPYC).", "Together these used 9.9 vCPU-minutes."]}}